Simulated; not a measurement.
{"material": "amorphous MgSiO₃ on GaAs", "family": "amorphous insulators on silicon, germanium and other cubic channels", "design": {"channel": "GaAs", "host": "Si", "guest": "Mg", "share": 0.5, "nitrogen": 0}, "what": "one periodic stack of amorphous MgSiO₃ and GaAs(001), with two interfaces", "formula": "Ga48Mg31As40O105Si31", "method": "A stack is periodic, with two abrupt interfaces on GaAs(001), and has no native oxide, interlayer, hydrogen or fixed charge. Both of the channel's faces end in Ga. The insulator has just enough extra anions to take the electrons of the faces' cut bonds. The insulator was melted and quenched between the faces by the learned potential PET-MAD, with every mass set to 25 u, under restraints that keep the channel whole, its back bonds free of anions, the anions apart and the film unpolarised. Then r²SCAN relaxed it for up to about eight steps at one k-point, with the channel's inner planes held, and lined up the two sides by the potentials at their atoms. The insulator's edges are medians over 6 cells of the glass alone, which PET-MAD quenched and r²SCAN relaxed. They are from PBE0 with 1/ε∞ of exact exchange, in one snapshot of PET-MAD's zero-point and 300 K vibrations. The channel's edges are HSE06's at r²SCAN's lattice, with the valence edge raised as spin–orbit coupling raises r²SCAN's. The code is our DFT code, but for the channel's lattice and spin–orbit shift and the glass's ε∞, which are VASP's.", "check_against_measurements": {"summary": "This method failed its check, against internal photoemission from one group on 12 channels and photoemission from seven groups on silicon. Between channels, a change in the insulator's conduction edge over the channel's valence edge was 0.68 eV off (root mean square), where 0.5 was allowed and predicting no change gives 0.70. A change of insulator was 0.69 eV off for electrons, against 0.64, and 0.87 for holes, against 0.92. Without silica, both were about twice as far off as predicting no change. Against internal photoemission, the conduction edges of insulators other than silica lay 0.5 eV too low on silicon, on average, and 0.5 eV too high on germanium. Barriers for holes were 0.7 eV too high on average, and Al₂O₃'s and HfO₂'s on silicon 0.9 to 2.3 eV too high. Nine of the alloy channels weren't compared, SiGe among them. The channel's gap, which the barrier for electrons subtracts, is unchecked, as are the density, the permittivity and the bonds.", "properties": {}}, "caveats": ["The potential feels no long-range field, and it sets where the ions near the interface end up, and so the interface's dipole. Melting eight pairs again in r²SCAN moved their mean barriers by up to 0.7 eV, and the standard errors leave that out.", "A stack has a gap if r²SCAN gives it over 0.3 eV at its one k-point. The others are averaged in, and the mean is unsound if they are the majority.", "By our own rule, a cell is partly crystallised if its cations' strongest Bragg peak is over half a perfect crystal's. Glassy ones have 0.15 to 0.4 of it, and some lie between.", "The hybrid's gaps of these glasses can miss those of real films by about 2 eV either way. Silica's is 9.9 eV against a measured 8.9 (Afanas'ev and Stesmans, 2000)."], "this_stack": {"electron_barrier_ev": 2.346, "hole_barrier_ev": 4.283, "r2scan_gap_at_one_k_point_ev": 1.795}, "mean_of_all_stacks": {"electron_barrier_ev": 2.687, "hole_barrier_ev": 3.942, "percent_with_a_gap": 100.0}, "partly_crystallised": false, "strongest_bragg_peak_of_the_cations": 0.135, "mean_atom_of_the_channel_faces": {"bonds_to_insulator_anions": 2.0, "bonds_to_insulator_cations": 0.375, "bonds_along_the_face": 0.0, "share_with_under_four_bonds": 0.062}, "largest_force_left_ev_angstrom": 0.052, "quench_ps": 13.8, "structure_from_learned_potential": {"lattice_angstrom": [[11.336, 0.0, 0.0], [0.0, 11.336, 0.0], [0.0, 0.0, 32.596]], "sites_fractional": [["Ga", 0.9516, 0.9918, 0.4347], ["Ga", 0.2669, 0.2621, 0.4371], ["Ga", 0.0256, 0.5193, 0.4358], ["Ga", 0.2109, 0.7224, 0.4239], ["Ga", 0.5115, 0.0189, 0.4327], ["Ga", 0.7286, 0.2378, 0.4304], ["Ga", 0.4816, 0.4907, 0.4404], ["Ga", 0.7776, 0.7549, 0.4404], ["As", 0.1307, 0.3757, 0.3927], ["As", 0.3778, 0.1316, 0.3907], ["As", 0.1149, 0.8903, 0.3944], ["As", 0.3764, 0.6246, 0.3925], ["As", 0.6156, 0.3833, 0.3929], ["As", 0.866, 0.1292, 0.3866], ["As", 0.6263, 0.8661, 0.3958], ["As", 0.8798, 0.6244, 0.3929], ["Ga", 0.0036, 0.2525, 0.3482], ["Ga", 0.2501, 0.004, 0.3489], ["Ga", 0.9999, 0.7532, 0.3485], ["Ga", 0.2503, 0.4983, 0.3478], ["Ga", 0.5007, 0.2528, 0.3472], ["Ga", 0.7425, 0.9938, 0.348], ["Ga", 0.5031, 0.7521, 0.349], ["Ga", 0.75, 0.5036, 0.3492], ["As", 0.125, 0.125, 0.3043], ["As", 0.375, 0.375, 0.3043], ["As", 0.125, 0.625, 0.3043], ["As", 0.375, 0.875, 0.3043], ["As", 0.625, 0.125, 0.3043], ["As", 0.875, 0.375, 0.3043], ["As", 0.625, 0.625, 0.3043], ["As", 0.875, 0.875, 0.3043], ["Ga", 0.0, 0.0, 0.2608], ["Ga", 0.25, 0.25, 0.2608], ["Ga", 0.0, 0.5, 0.2608], ["Ga", 0.25, 0.75, 0.2608], ["Ga", 0.5, 0.0, 0.2608], ["Ga", 0.75, 0.25, 0.2608], ["Ga", 0.5, 0.5, 0.2608], ["Ga", 0.75, 0.75, 0.2608], ["As", 0.125, 0.375, 0.2174], ["As", 0.375, 0.125, 0.2174], ["As", 0.125, 0.875, 0.2174], ["As", 0.375, 0.625, 0.2174], ["As", 0.625, 0.375, 0.2174], ["As", 0.875, 0.125, 0.2174], ["As", 0.625, 0.875, 0.2174], ["As", 0.875, 0.625, 0.2174], ["Ga", 0.0, 0.25, 0.1739], ["Ga", 0.25, 0.0, 0.1739], ["Ga", 0.0, 0.75, 0.1739], ["Ga", 0.25, 0.5, 0.1739], ["Ga", 0.5, 0.25, 0.1739], ["Ga", 0.75, 0.0, 0.1739], ["Ga", 0.5, 0.75, 0.1739], ["Ga", 0.75, 0.5, 0.1739], ["As", 0.125, 0.125, 0.1304], ["As", 0.375, 0.375, 0.1304], ["As", 0.125, 0.625, 0.1304], ["As", 0.375, 0.875, 0.1304], ["As", 0.625, 0.125, 0.1304], ["As", 0.875, 0.375, 0.1304], ["As", 0.625, 0.625, 0.1304], ["As", 0.875, 0.875, 0.1304], ["Ga", 0.0084, 0.9939, 0.0854], ["Ga", 0.2502, 0.2526, 0.0849], ["Ga", 0.0037, 0.4967, 0.0884], ["Ga", 0.2612, 0.7436, 0.0871], ["Ga", 0.5035, 0.9995, 0.0858], ["Ga", 0.7553, 0.2459, 0.0861], ["Ga", 0.5019, 0.4981, 0.0858], ["Ga", 0.7518, 0.7492, 0.0868], ["As", 0.1369, 0.394, 0.0433], ["As", 0.3901, 0.1319, 0.0391], ["As", 0.1561, 0.886, 0.0446], ["As", 0.3732, 0.611, 0.0427], ["As", 0.6438, 0.3781, 0.04], ["As", 0.879, 0.1204, 0.0406], ["As", 0.6366, 0.878, 0.0418], ["As", 0.8824, 0.6243, 0.0445], ["Ga", 0.0134, 0.2587, 0.0074], ["Ga", 0.3222, 0.9765, 0.9925], ["Ga", 0.033, 0.743, 0.0122], ["Ga", 0.222, 0.5325, 0.9833], ["Ga", 0.5397, 0.2391, 0.9965], ["Ga", 0.7388, 0.0177, 0.994], ["Ga", 0.4977, 0.7498, 0.007], ["Ga", 0.7894, 0.4878, 0.9962], ["Si", 0.0951, 0.0752, 0.5895], ["O", 0.4928, 0.8799, 0.7202], ["Si", 0.3381, 0.426, 0.5173], ["Mg", 0.166, 0.4021, 0.8248], ["O", 0.3405, 0.5659, 0.9481], ["Mg", 0.9437, 0.7756, 0.8412], ["O", 0.259, 0.0296, 0.863], ["Si", 0.9507, 0.2888, 0.721], ["O", 0.6123, 0.3052, 0.7867], ["O", 0.9127, 0.3833, 0.9735], ["O", 0.9252, 0.4257, 0.7135], ["Si", 0.6402, 0.4364, 0.8043], ["Mg", 0.0374, 0.9454, 0.7487], ["Si", 0.9184, 0.119, 0.5209], ["O", 0.2782, 0.2514, 0.7105], ["O", 0.1487, 0.0562, 0.7212], ["O", 0.7096, 0.0769, 0.7916], ["Si", 0.2141, 0.758, 0.789], ["O", 0.7025, 0.5436, 0.7796], ["O", 0.162, 0.2248, 0.8293], ["O", 0.2575, 0.2292, 0.9015], ["O", 0.0076, 0.4425, 0.5938], ["Mg", 0.7827, 0.8573, 0.5181], ["O", 0.8127, 0.4478, 0.5425], ["Si", 0.1491, 0.198, 0.7169], ["O", 0.0861, 0.5933, 0.6569], ["Mg", 0.3745, 0.3222, 0.6598], ["O", 0.8662, 0.6361, 0.5782], ["O", 0.4553, 0.996, 0.4863], ["O", 0.5492, 0.6355, 0.5618], ["O", 0.5543, 0.709, 0.9537], ["Si", 0.1017, 0.8918, 0.6249], ["Si", 0.4964, 0.024, 0.7128], ["Si", 0.5728, 0.7851, 0.6933], ["O", 0.8487, 0.7571, 0.6495], ["Si", 0.8293, 0.0289, 0.8142], ["O", 0.5006, 0.2887, 0.9435], ["Si", 0.4275, 0.5188, 0.8564], ["O", 0.3433, 0.5692, 0.5223], ["O", 0.6239, 0.9137, 0.5278], ["O", 0.6231, 0.1109, 0.9719], ["O", 0.9525, 0.8114, 0.8991], ["Si", 0.2716, 0.1718, 0.8542], ["O", 0.6269, 0.3198, 0.5951], ["O", 0.6308, 0.1218, 0.4496], ["Si", 0.876, 0.3686, 0.5045], ["Mg", 0.9135, 0.0817, 0.675], ["Si", 0.5327, 0.522, 0.7008], ["O", 0.4422, 0.9253, 0.5706], ["Mg", 0.6757, 0.1851, 0.7435], ["O", 0.782, 0.2837, 0.9177], ["O", 0.1249, 0.6312, 0.4557], ["O", 0.3111, 0.6439, 0.6324], ["Mg", 0.7063, 0.1635, 0.5825], ["O", 0.5113, 0.662, 0.7064], ["Mg", 0.3653, 0.4065, 0.9237], ["O", 0.6695, 0.487, 0.7016], ["O", 0.7908, 0.8507, 0.5788], ["O", 0.3948, 0.1976, 0.8298], ["O", 0.2115, 0.1774, 0.4767], ["O", 0.3639, 0.0264, 0.9354], ["O", 0.1447, 0.2033, 0.5837], ["O", 0.9644, 0.0992, 0.4757], ["O", 0.754, 0.7031, 0.4925], ["O", 0.6783, 0.7155, 0.8858], ["O", 0.6386, 0.04, 0.6989], ["O", 0.9517, 0.035, 0.7878], ["O", 0.5128, 0.4983, 0.8167], ["Si", 0.8788, 0.8499, 0.9394], ["O", 0.2412, 0.5641, 0.7076], ["Si", 0.5034, 0.2757, 0.5746], ["Mg", 0.9759, 0.4633, 0.6564], ["Si", 0.876, 0.4818, 0.8466], ["O", 0.7852, 0.7507, 0.9555], ["O", 0.4078, 0.6642, 0.862], ["Mg", 0.1626, 0.3737, 0.591], ["Mg", 0.0991, 0.7704, 0.9295], ["O", 0.2044, 0.3882, 0.9509], ["O", 0.9753, 0.3995, 0.824], ["O", 0.0189, 0.8045, 0.5986], ["O", 0.8136, 0.4633, 0.6287], ["Mg", 0.5676, 0.1445, 0.8207], ["O", 0.7852, 0.0928, 0.534], ["Mg", 0.6251, 0.0832, 0.5063], ["Si", 0.4799, 0.9028, 0.5233], ["O", 0.1761, 0.8199, 0.7445], ["O", 0.1106, 0.6494, 0.9733], ["O", 0.1541, 0.8426, 0.6663], ["Si", 0.8805, 0.7636, 0.6015], ["Mg", 0.9956, 0.2044, 0.8163], ["Mg", 0.6633, 0.3925, 0.6481], ["O", 0.0402, 0.2367, 0.6825], ["Si", 0.8469, 0.7956, 0.6976], ["O", 0.0245, 0.2875, 0.9088], ["O", 0.6145, 0.0712, 0.8767], ["O", 0.0581, 0.2557, 0.7542], ["O", 0.5505, 0.1663, 0.5481], ["Mg", 0.4173, 0.0518, 0.6124], ["O", 0.8687, 0.6197, 0.8334], ["Mg", 0.617, 0.89, 0.5942], ["Si", 0.8781, 0.4933, 0.586], ["O", 0.2374, 0.4193, 0.6415], ["Mg", 0.379, 0.2636, 0.7668], ["O", 0.5477, 0.5653, 0.4865], ["O", 0.9503, 0.2617, 0.5287], ["Mg", 0.7729, 0.118, 0.8997], ["Si", 0.6563, 0.1266, 0.6584], ["Si", 0.3193, 0.9446, 0.8969], ["Si", 0.9046, 0.356, 0.9234], ["Mg", 0.262, 0.9316, 0.7021], ["Si", 0.2256, 0.5567, 0.6556], ["Mg", 0.8068, 0.5482, 0.7319], ["O", 0.806, 0.9767, 0.9399], ["O", 0.1944, 0.9679, 0.5951], ["O", 0.0088, 0.0486, 0.551], ["O", 0.9185, 0.692, 0.7218], ["O", 0.2136, 0.3839, 0.5342], ["O", 0.4371, 0.4665, 0.7342], ["Mg", 0.0945, 0.705, 0.703], ["Si", 0.6802, 0.6743, 0.9333], ["Mg", 0.5133, 0.1183, 0.9235], ["O", 0.8051, 0.8946, 0.8326], ["Si", 0.4368, 0.787, 0.8372], ["O", 0.2451, 0.8312, 0.9105], ["Si", 0.1502, 0.267, 0.9334], ["O", 0.3943, 0.0323, 0.6771], ["Si", 0.467, 0.6394, 0.5206], ["O", 0.2617, 0.4023, 0.7744], ["O", 0.3018, 0.4544, 0.8597], ["O", 0.0983, 0.7622, 0.8162], ["Mg", 0.6456, 0.8939, 0.8629], ["O", 0.3787, 0.8315, 0.9808], ["O", 0.2752, 0.6274, 0.7801], ["O", 0.329, 0.8276, 0.808], ["O", 0.3648, 0.3931, 0.4676], ["O", 0.9689, 0.4477, 0.4815], ["O", 0.5065, 0.4732, 0.8938], ["O", 0.4452, 0.3767, 0.5454], ["O", 0.4375, 0.7731, 0.5067], ["O", 0.7342, 0.4276, 0.8444], ["O", 0.7082, 0.7883, 0.7109], ["Si", 0.3043, 0.5162, 0.7496], ["O", 0.6044, 0.2474, 0.6779], ["Mg", 0.1329, 0.2402, 0.5207], ["O", 0.5671, 0.7926, 0.819], ["O", 0.9011, 0.4761, 0.8964], ["O", 0.7714, 0.3119, 0.4788], ["Mg", 0.6978, 0.672, 0.8253], ["O", 0.9857, 0.8536, 0.9724], ["O", 0.7882, 0.1414, 0.6395], ["Mg", 0.386, 0.7178, 0.9291], ["O", 0.8421, 0.2005, 0.7225], ["O", 0.8668, 0.1245, 0.8502], ["Mg", 0.6393, 0.3928, 0.9155], ["O", 0.9128, 0.9214, 0.7046], ["O", 0.0248, 0.0223, 0.6311], ["O", 0.4835, 0.1163, 0.7506], ["O", 0.5956, 0.0555, 0.62], ["O", 0.5654, 0.788, 0.6433], ["Mg", 0.6947, 0.5814, 0.5261], ["O", 0.8563, 0.8874, 0.4617], ["O", 0.4074, 0.2306, 0.6091], ["O", 0.7097, 0.5344, 0.9471], ["O", 0.4409, 0.8832, 0.8764], ["O", 0.112, 0.1795, 0.9702], ["Mg", 0.475, 0.6395, 0.6199], ["O", 0.493, 0.477, 0.6548]]}, "structure_after_r2scan": {"lattice_angstrom": [[11.336, 0.0, 0.0], [0.0, 11.336, 0.0], [0.0, 0.0, 32.596]], "sites_fractional": [["Ga", 0.9474, 0.989, 0.4355], ["Ga", 0.2601, 0.2573, 0.4363], ["Ga", 0.0205, 0.5147, 0.4358], ["Ga", 0.2072, 0.7193, 0.4252], ["Ga", 0.5051, 0.0146, 0.4301], ["Ga", 0.7217, 0.2338, 0.4298], ["Ga", 0.4725, 0.4868, 0.439], ["Ga", 0.7719, 0.7536, 0.4406], ["As", 0.1263, 0.3733, 0.3924], ["As", 0.3727, 0.1307, 0.3897], ["As", 0.1119, 0.8875, 0.3954], ["As", 0.3717, 0.6244, 0.3921], ["As", 0.6114, 0.3817, 0.3927], ["As", 0.864, 0.1279, 0.3872], ["As", 0.6236, 0.8638, 0.3951], ["As", 0.876, 0.6227, 0.3935], ["Ga", 0.0012, 0.2504, 0.348], ["Ga", 0.2469, 0.0006, 0.3488], ["Ga", 0.9981, 0.7509, 0.3489], ["Ga", 0.2475, 0.4963, 0.3478], ["Ga", 0.4989, 0.2511, 0.3468], ["Ga", 0.7416, 0.9928, 0.348], ["Ga", 0.5007, 0.7498, 0.3485], ["Ga", 0.7479, 0.5016, 0.3492], ["As", 0.125, 0.125, 0.3043], ["As", 0.375, 0.375, 0.3043], ["As", 0.125, 0.625, 0.3043], ["As", 0.375, 0.875, 0.3043], ["As", 0.625, 0.125, 0.3043], ["As", 0.875, 0.375, 0.3043], ["As", 0.625, 0.625, 0.3043], ["As", 0.875, 0.875, 0.3043], ["Ga", 0.0, 0.0, 0.2608], ["Ga", 0.25, 0.25, 0.2608], ["Ga", 0.0, 0.5, 0.2608], ["Ga", 0.25, 0.75, 0.2608], ["Ga", 0.5, 0.0, 0.2608], ["Ga", 0.75, 0.25, 0.2608], ["Ga", 0.5, 0.5, 0.2608], ["Ga", 0.75, 0.75, 0.2608], ["As", 0.125, 0.375, 0.2174], ["As", 0.375, 0.125, 0.2174], ["As", 0.125, 0.875, 0.2174], ["As", 0.375, 0.625, 0.2174], ["As", 0.625, 0.375, 0.2174], ["As", 0.875, 0.125, 0.2174], ["As", 0.625, 0.875, 0.2174], ["As", 0.875, 0.625, 0.2174], ["Ga", 0.0, 0.25, 0.1739], ["Ga", 0.25, 0.0, 0.1739], ["Ga", 0.0, 0.75, 0.1739], ["Ga", 0.25, 0.5, 0.1739], ["Ga", 0.5, 0.25, 0.1739], ["Ga", 0.75, 0.0, 0.1739], ["Ga", 0.5, 0.75, 0.1739], ["Ga", 0.75, 0.5, 0.1739], ["As", 0.125, 0.125, 0.1304], ["As", 0.375, 0.375, 0.1304], ["As", 0.125, 0.625, 0.1304], ["As", 0.375, 0.875, 0.1304], ["As", 0.625, 0.125, 0.1304], ["As", 0.875, 0.375, 0.1304], ["As", 0.625, 0.625, 0.1304], ["As", 0.875, 0.875, 0.1304], ["Ga", 0.0064, 0.9953, 0.0854], ["Ga", 0.2509, 0.2507, 0.085], ["Ga", 0.0022, 0.4976, 0.0883], ["Ga", 0.2617, 0.7426, 0.0873], ["Ga", 0.5026, 0.9989, 0.0859], ["Ga", 0.7539, 0.2458, 0.0862], ["Ga", 0.5013, 0.4982, 0.0862], ["Ga", 0.7508, 0.7486, 0.0871], ["As", 0.1329, 0.3897, 0.0431], ["As", 0.3822, 0.1249, 0.0393], ["As", 0.1503, 0.882, 0.0444], ["As", 0.3679, 0.6053, 0.0433], ["As", 0.6377, 0.3745, 0.0403], ["As", 0.8734, 0.1168, 0.0408], ["As", 0.632, 0.8734, 0.0419], ["As", 0.8764, 0.6201, 0.0443], ["Ga", 0.0058, 0.2544, 0.0078], ["Ga", 0.3078, 0.9668, 0.9937], ["Ga", 0.0264, 0.738, 0.0123], ["Ga", 0.2064, 0.5204, 0.983], ["Ga", 0.5308, 0.2325, 0.9983], ["Ga", 0.7317, 0.0123, 0.9949], ["Ga", 0.4918, 0.7444, 0.0081], ["Ga", 0.7826, 0.4812, 0.9967], ["Si", 0.0774, 0.0725, 0.5899], ["O", 0.4739, 0.8778, 0.7188], ["Si", 0.3229, 0.423, 0.5148], ["Mg", 0.1522, 0.3903, 0.8243], ["O", 0.3299, 0.5533, 0.95], ["Mg", 0.9303, 0.7628, 0.8419], ["O", 0.2457, 0.0177, 0.864], ["Si", 0.9326, 0.283, 0.7216], ["O", 0.5994, 0.2931, 0.7875], ["O", 0.9028, 0.3751, 0.9735], ["O", 0.9093, 0.4199, 0.7135], ["Si", 0.6263, 0.4252, 0.8044], ["Mg", 0.0177, 0.9386, 0.7469], ["Si", 0.9046, 0.1137, 0.521], ["O", 0.2596, 0.2443, 0.7102], ["O", 0.1308, 0.0495, 0.7212], ["O", 0.691, 0.0619, 0.7938], ["Si", 0.1999, 0.7466, 0.7897], ["O", 0.6876, 0.5324, 0.7793], ["O", 0.1481, 0.2117, 0.8289], ["O", 0.2421, 0.2184, 0.9014], ["O", 0.9964, 0.4374, 0.593], ["Mg", 0.7698, 0.8551, 0.5183], ["O", 0.8033, 0.4466, 0.5411], ["Si", 0.1306, 0.1911, 0.7164], ["O", 0.0702, 0.5823, 0.658], ["Mg", 0.3708, 0.311, 0.6584], ["O", 0.8537, 0.6316, 0.5786], ["O", 0.4458, 0.9909, 0.4833], ["O", 0.5327, 0.6347, 0.5605], ["O", 0.5446, 0.7009, 0.9547], ["Si", 0.0808, 0.8905, 0.6265], ["Si", 0.4743, 0.0218, 0.7116], ["Si", 0.5539, 0.7817, 0.6927], ["O", 0.8291, 0.7482, 0.6497], ["Si", 0.8136, 0.0156, 0.8151], ["O", 0.4865, 0.2797, 0.9453], ["Si", 0.4135, 0.5072, 0.8566], ["O", 0.3289, 0.566, 0.5204], ["O", 0.6084, 0.9074, 0.5272], ["O", 0.6148, 0.1052, 0.9737], ["O", 0.94, 0.8028, 0.8995], ["Si", 0.257, 0.1596, 0.8546], ["O", 0.6084, 0.3174, 0.5923], ["O", 0.625, 0.1156, 0.4478], ["Si", 0.8651, 0.3636, 0.504], ["Mg", 0.8853, 0.0802, 0.6742], ["Si", 0.5188, 0.5188, 0.6997], ["O", 0.422, 0.9193, 0.5675], ["Mg", 0.6613, 0.1682, 0.747], ["O", 0.7658, 0.2752, 0.9189], ["O", 0.1211, 0.6251, 0.4556], ["O", 0.2921, 0.6406, 0.6333], ["Mg", 0.6888, 0.1609, 0.5803], ["O", 0.4982, 0.658, 0.7079], ["Mg", 0.3503, 0.3954, 0.924], ["O", 0.6548, 0.4795, 0.7003], ["O", 0.7719, 0.8449, 0.5795], ["O", 0.3801, 0.1866, 0.8305], ["O", 0.2069, 0.1725, 0.4765], ["O", 0.3525, 0.0161, 0.9364], ["O", 0.1277, 0.1997, 0.583], ["O", 0.9584, 0.098, 0.4766], ["O", 0.7442, 0.7004, 0.4923], ["O", 0.6662, 0.7042, 0.8864], ["O", 0.6156, 0.0469, 0.698], ["O", 0.9336, 0.0239, 0.7876], ["O", 0.4989, 0.4866, 0.8169], ["Si", 0.8682, 0.8423, 0.9401], ["O", 0.2266, 0.5546, 0.7078], ["Si", 0.486, 0.2709, 0.5714], ["Mg", 0.962, 0.451, 0.6556], ["Si", 0.862, 0.4696, 0.8464], ["O", 0.775, 0.7427, 0.9561], ["O", 0.3944, 0.6525, 0.8626], ["Mg", 0.1532, 0.3693, 0.5897], ["Mg", 0.0871, 0.7616, 0.9293], ["O", 0.1838, 0.3825, 0.9479], ["O", 0.9606, 0.3865, 0.8239], ["O", 0.9998, 0.8035, 0.5997], ["O", 0.8002, 0.4542, 0.6272], ["Mg", 0.5523, 0.1352, 0.8238], ["O", 0.771, 0.0845, 0.5327], ["Mg", 0.6107, 0.0762, 0.5042], ["Si", 0.4648, 0.8974, 0.5207], ["O", 0.1581, 0.811, 0.7459], ["O", 0.1003, 0.6423, 0.9734], ["O", 0.1302, 0.8391, 0.668], ["Si", 0.8628, 0.7587, 0.602], ["Mg", 0.9798, 0.1927, 0.8172], ["Mg", 0.6447, 0.3906, 0.6453], ["O", 0.0198, 0.2305, 0.6826], ["Si", 0.8273, 0.7924, 0.6971], ["O", 0.0061, 0.27, 0.9091], ["O", 0.6004, 0.0606, 0.8788], ["O", 0.0404, 0.2476, 0.7543], ["O", 0.5363, 0.162, 0.5453], ["Mg", 0.3935, 0.0456, 0.6092], ["O", 0.8546, 0.6075, 0.8334], ["Mg", 0.5965, 0.8833, 0.5929], ["Si", 0.8671, 0.4888, 0.5852], ["O", 0.2284, 0.412, 0.641], ["Mg", 0.3603, 0.2517, 0.7668], ["O", 0.536, 0.5607, 0.4857], ["O", 0.934, 0.2562, 0.5298], ["Mg", 0.7595, 0.1086, 0.9009], ["Si", 0.6245, 0.1292, 0.656], ["Si", 0.3085, 0.934, 0.8978], ["Si", 0.89, 0.345, 0.9237], ["Mg", 0.2438, 0.9248, 0.7025], ["Si", 0.2108, 0.5481, 0.656], ["Mg", 0.7907, 0.5412, 0.7315], ["O", 0.7962, 0.9694, 0.9407], ["O", 0.1766, 0.9657, 0.5974], ["O", 0.9919, 0.0417, 0.5518], ["O", 0.8986, 0.6906, 0.7224], ["O", 0.199, 0.3798, 0.532], ["O", 0.4241, 0.4596, 0.7326], ["Mg", 0.0756, 0.6966, 0.7034], ["Si", 0.6701, 0.6656, 0.9341], ["Mg", 0.5019, 0.1081, 0.9264], ["O", 0.7908, 0.8814, 0.8334], ["Si", 0.4225, 0.7752, 0.8378], ["O", 0.2357, 0.8201, 0.9119], ["Si", 0.1344, 0.2571, 0.9329], ["O", 0.373, 0.0287, 0.6758], ["Si", 0.4529, 0.6357, 0.5187], ["O", 0.2501, 0.3932, 0.7744], ["O", 0.2873, 0.4436, 0.8596], ["O", 0.0865, 0.7432, 0.8181], ["Mg", 0.6307, 0.8822, 0.8638], ["O", 0.3711, 0.8242, 0.9824], ["O", 0.2645, 0.6184, 0.7796], ["O", 0.3142, 0.817, 0.809], ["O", 0.3523, 0.3917, 0.4654], ["O", 0.963, 0.4353, 0.4804], ["O", 0.4919, 0.4603, 0.894], ["O", 0.4302, 0.3734, 0.5426], ["O", 0.4239, 0.7681, 0.5034], ["O", 0.7212, 0.4164, 0.844], ["O", 0.6887, 0.7908, 0.71], ["Si", 0.2921, 0.507, 0.7492], ["O", 0.5571, 0.2474, 0.6711], ["Mg", 0.1173, 0.2359, 0.5183], ["O", 0.5529, 0.78, 0.8194], ["O", 0.8891, 0.464, 0.8962], ["O", 0.7588, 0.309, 0.4786], ["Mg", 0.6839, 0.6602, 0.8259], ["O", 0.9761, 0.8471, 0.9727], ["O", 0.7593, 0.1496, 0.6399], ["Mg", 0.3747, 0.7068, 0.932], ["O", 0.8218, 0.1966, 0.7233], ["O", 0.851, 0.1119, 0.8508], ["Mg", 0.622, 0.3834, 0.9191], ["O", 0.8916, 0.9195, 0.7029], ["O", 0.004, 0.0219, 0.6316], ["O", 0.4613, 0.1088, 0.7506], ["O", 0.5734, 0.049, 0.6183], ["O", 0.5444, 0.7834, 0.6428], ["Mg", 0.6805, 0.5774, 0.5246], ["O", 0.85, 0.8856, 0.4624], ["O", 0.3877, 0.2247, 0.6047], ["O", 0.699, 0.5261, 0.948], ["O", 0.4293, 0.8726, 0.8767], ["O", 0.1039, 0.1728, 0.9713], ["Mg", 0.4547, 0.6363, 0.6184], ["O", 0.4804, 0.4814, 0.6528]]}, "definitions": "The barrier for holes is the channel's valence edge less the insulator's, and that for electrons is the insulator's conduction edge less the channel's. By our own rule, the glass's valence edge passes over one filled level for every 20 anions, which in oxides usually puts it 0.2 to 0.7 eV under the highest, and with nitrogen can put it further. Its conduction edge passes over up to as many empty levels that are spread over fewer than ten atoms.", "run_times": ["r²SCAN and HSE06 on the channel's crystal in our DFT code (8 atoms): 46 s on 16 vCPUs (Intel Xeon).", "melt, quench and vibrations of the glass with PET-MAD, 6 runs (120 atoms): 3,242 to 4,259 s each on 4 vCPUs (AMD EPYC).", "r²SCAN relaxation of the glass in our DFT code, 6 runs (120 atoms): 161 to 710 s each on 16 vCPUs (Intel Xeon).", "levels of the glass in our DFT code, once with HSE06 and twice with dielectric-dependent PBE0, 6 runs (120 atoms): 285 to 844 s each on 16 vCPUs (AMD EPYC, Intel Xeon).", "melt and quench of the insulator on the channel with PET-MAD, 10 runs (255 atoms): 648 to 1,406 s each on 16 vCPUs (AMD EPYC, Intel Xeon).", "r²SCAN relaxation of the stack in our DFT code, 10 runs (255 atoms): 219 to 550 s each on 16 vCPUs (AMD EPYC, Intel Xeon)."]}